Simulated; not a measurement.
{"formula": "YSc2Cu", "space_group": "Pnma", "property": "relaxed structure and formation energy", "method": {"name": "r²SCAN", "program": "dft", "known_error": "On alloys and other crystals with few anions or none in our tests, it missed measured formation enthalpies by 0.05 eV per atom and volumes by 1.5% on average. Its competing phases and elements may have used any of our builds. Put on one zero, their energies agreed within 0.13 meV per atom in nine of ten, but about one magnetic run in fifty ended in another state."}, "notes": ["A learned potential took the relaxation's first steps, and DFT finished it. No distortion of lower symmetry was looked for, except any that an order of spins or orbitals brings, so the crystal may be unstable against one.", "The hull is built from a list of measured and predicted phases of these elements, in the same method. Most of those were relaxed by a learned potential and then loosely by DFT, which in a few left the potential's cell as it was.", "In our tests the cohesive energies of 22 transition metals missed by 0.4 eV per atom on average, and a compound carries its elements' errors in proportion.", "The states at the Fermi level are averaged over about 0.1 eV.", "The formation energy is relative to hcp Y (ferromagnetic in r²SCAN, unlike the real metal; the moments lower that metal by about 40 meV per Y atom), hcp Sc (ferromagnetic in r²SCAN, unlike the real metal; the moments lower that metal by about 40 meV per Sc atom) and fcc Cu.", "Our list of phases has no other structure of this formula, so none was compared.", "r²SCAN can give a metal moments that are too large, or that the real one lacks, and can choose the wrong order."], "structure": {"cell": {"a": 6.544, "b": 9.554, "c": 5.971}, "sites": [["Y", "4c", 0.0204, 0.25, 0.13], ["Sc", "8d", 0.1806, 0.0568, 0.6804], ["Cu", "4c", 0.404, 0.25, 0.9145]], "relaxed_in": "r²SCAN", "before_relaxation": {"source": "a calculated one from the Alexandria database", "space_group": "Pnma", "cell": {"a": 6.419, "b": 9.506, "c": 6.072}, "sites": [["Y", "4c", 0.002, 0.25, 0.1214], ["Sc", "8d", 0.1785, 0.0508, 0.6841], ["Cu", "4c", 0.4047, 0.25, 0.9232]]}}, "values": {"formation_energy_eV_per_atom": -0.106, "energy_above_hull_meV_per_atom": 48, "cohesive_energy_eV_per_atom": 4.12, "band_gap_eV": 0.0, "states_at_fermi_level_per_eV_per_atom": 0.62, "unenhanced_sommerfeld_coefficient_mJ_per_K2_per_mol_of_atoms": 1.46, "density_g_per_cm3": 4.31, "volume_Å3_per_atom": 23.33, "magnetic_order": "antiferromagnetic", "kind_of_order_is_decided_in_this_method": true, "net_moment_μB_per_formula_unit": 0.0, "dimensions_of_bonding": 3, "is_polar": false, "nearest_neighbours_Å": {"Sc–Cu": 2.65, "Y–Cu": 2.82}, "neighbours": {"Y": "3 Cu (2 at 2.82 and 1 at 3.34 Å, the nearest two 133° apart), 8 Sc at 3.41 to 3.54 Å and 2 Y at 3.57 Å", "Sc": "3 Cu (1 at 2.65, 1 at 2.74 and 1 at 3.38 Å, the nearest two 90° apart), 5 Sc (2 at 3.30 and 3 at 3.38 Å) and 4 Y at 3.41 to 3.54 Å", "Cu": "6 Sc (2 at 2.65, 2 at 2.74 and 2 at 3.38 Å) and 3 Y (2 at 2.82 and 1 at 3.34 Å)"}, "shortest_distances_of_other_pairs_Å": {"Cu–Cu": 3.82}, "lowest_mixture_of_other_formulas": [{"formula": "Sc2Cu", "space_group": "Pnma", "share_of_atoms": 0.75, "formation_energy_eV_per_atom": -0.205, "structure_is_by_analogy": true}, {"formula": "Y", "share_of_atoms": 0.25}], "energy_above_that_mixture_meV_per_atom": 48}, "run_times": {"relaxation_and_ground_state": ["The learned potential PET-MAD, first guess at the structure, which DFT may not use (16 atoms): 7 s on 4 vCPUs (AMD EPYC).", "r²SCAN single point, 2 runs (16 atoms): 27 s (120 k-points, light settings) and 47 s (24 k-points, spin-polarised) on 4 vCPUs (Intel Xeon).", "r²SCAN single point, 37 runs (spin-polarised): from 9 s (16 atoms, 120 k-points, light settings) to 3.1 min (32 atoms, 60 k-points, light settings) on 16 vCPUs, summing to 45 min.", "r²SCAN relaxation, 2 runs (16 atoms, 96 k-points, spin-polarised): 55 s (8 steps) and 94 s (6 steps) on 16 vCPUs (Intel Xeon).", "r²SCAN single point with band energies (16 atoms, 240 k-points, bands at 198 k-points, spin-polarised): 1.9 min on 16 vCPUs (Intel Xeon).", "Together these used 13 vCPU-hours."]}}